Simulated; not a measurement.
{"series": "CH3CH2OH* + I* → CH3CH2O* + HI* on Mo(110)", "what_changes": "the layer that covers the face", "about": "These values are gathered from the members' own records, and the series may have further members that aren't given here. A pair of members is compared in the methods that have both. The methods disagree on it if two put it in opposite orders, each by more than any stated margin, and it's otherwise too close to tell if one is within that margin. Signs are counted likewise. A percentage is null where the mean size is within the margin. Agreement between methods doesn't show that they're right.", "quantities": [{"quantity": "the top above the reactants, in eV", "methods_and_checks": ["Plane-wave PAW DFT. rev-vdW-DF2 made the structures and vibrations, from starts that learned potentials proposed, and r²SCAN+rVV10, optB88-vdW and RPBE are single points on those structures. optB88-vdW is close kin to rev-vdW-DF2, so their agreement shows little. RPBE has no dispersion, so it binds large fragments too weakly, to the slab and to each other. A star marks what is adsorbed. Energies are electronic, with no zero-point energy unless they say so. PET-MAD ran with D3 dispersion. A covered cell keeps its whole layer, and no barrier to getting through that is counted. Against 15 barriers of small molecules on Ru, Rh, Ir and NiAl, derived from measurements (three are those of functionals that match molecular beams, one of them RPBE), the mean absolute error was 0.41 eV (46% of the mean size) in rev-vdW-DF2, 0.50 (55%) in r²SCAN+rVV10, 0.35 (39%) in optB88-vdW and 0.16 (18%) in RPBE. On average rev-vdW-DF2 put the 7 from the gas 0.56 eV (77%) too low, the 5 splittings on the surface 0.29 eV (31%) too low and the 3 recombinations 0.28 eV (22%) too high. In rev-vdW-DF2, 29 differences between them of over 0.2 eV (0.87 on average) were 58% off, and 86% had the right sign. So rev-vdW-DF2 missed our pass mark (0.2 eV and 25%, with differences under 50% off and 85% right in sign). RPBE met it. Trends between faces are barely tested. No measured case had a halogen, a precursor or a large ligand, or was on Mo or a silicide. That check is of clean faces. Among spectators only two values were checked, water's binding among O on Ru and CO's barrier to burning among O on Rh (with 0.44 of a layer, against the measured 0.5), and the mean absolute error was 0.18 eV (20% of the mean size) in rev-vdW-DF2, 0.33 (37%) in r²SCAN+rVV10, 0.18 (21%) in optB88-vdW and 0.27 (30%) in RPBE. These are too few for a pass."], "members": [{"member": "none", "rev-vdW-DF2": 1.21, "r²SCAN+rVV10": 1.34, "optB88-vdW": 1.19, "RPBE": 1.41}, {"member": "I*, 6 in the cell, or 5.3 a nm²", "note": "Its own record lists doubts. ", "rev-vdW-DF2": 1.52, "r²SCAN+rVV10": 1.71, "optB88-vdW": 1.46, "RPBE": 1.84}], "agreement": {"margin": 0.05, "all methods but RPBE": {"on_each_member's_sign": {"agree": 2, "disagree": 0}, "on_each_pair's_order": {"agree": 1, "disagree": 0}}, "all methods": {"on_each_member's_sign": {"agree": 2, "disagree": 0}, "on_each_pair's_order": {"agree": 1, "disagree": 0}}, "r²SCAN+rVV10 against rev-vdW-DF2": {"on_each_member's_sign": {"agree": 2, "disagree": 0}, "on_each_pair's_order": {"agree": 1, "disagree": 0}, "mean_difference": 0.16, "mean_absolute_difference_as_percent_of_the_mean_size": 11.7, "mean_absolute_difference_in_changes_between_members_as_percent_of_their_mean_size": 19.4}, "optB88-vdW against rev-vdW-DF2": {"on_each_member's_sign": {"agree": 2, "disagree": 0}, "on_each_pair's_order": {"agree": 1, "disagree": 0}, "mean_difference": -0.04, "mean_absolute_difference_as_percent_of_the_mean_size": 2.9, "mean_absolute_difference_in_changes_between_members_as_percent_of_their_mean_size": 12.9}, "RPBE against rev-vdW-DF2": {"on_each_member's_sign": {"agree": 2, "disagree": 0}, "on_each_pair's_order": {"agree": 1, "disagree": 0}, "mean_difference": 0.26, "mean_absolute_difference_as_percent_of_the_mean_size": 19.0, "mean_absolute_difference_in_changes_between_members_as_percent_of_their_mean_size": 38.7}}}]}